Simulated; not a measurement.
{"formula": "Sr4NiRuO8", "space_group": "Cmmm", "property": "Mössbauer parameters", "of": {"nucleus": "99Ru"}, "method": {"name": "r²SCAN", "program": "dft", "known_error": "In our tests its isomer shifts missed 11 measured ones by 0.06 mm/s on average, of a range of 1.9."}, "notes": ["The parameters are for atoms at rest. Velocities are for the γ ray of 89.4 keV. They are calculated without the U, on the structure and in the magnetic order that r²SCAN+U gave. The coupling is eQVzz, for the excited level's tabulated quadrupole moment Q of +231 mb (Stone, IAEA, INDC(NDS)-0833, 2021).", "The hyperfine field rests on the calculated magnetic order, leaves out its orbital and dipolar parts, which can be as large, and isn't given as a value. In our tests on two oxides, with parallel spins, it was 0.9 and 2.9 times the measured one.", "The isomer shift is against Ru metal, from the density at the nucleus by a straight line that is fitted to the measured shifts of 11 sites. Four of those are complex ions, which we calculated in salts of our own choice. We haven't compared this nucleus's calculated couplings with measured ones.", "The gradients are those of the magnetic state, whose order, uneven filling of the orbitals or slight distortion can give a site a gradient or an asymmetry that the structure's symmetry forbids.", "The gradient at Ru depends on how its open d shell is filled, which spin–orbit coupling, left out here, can change. In our tests on four salts of Fe with nearly degenerate d orbitals, the splittings were mostly 1.6 to 3 times too large.", "The remaining notes are on the crystal's structure and ground state.", "r²SCAN+U can choose the wrong magnetic order, or give one to a crystal that really has none."], "caution": "The crystal's structure or ground state is in some doubt; see the notes after the results.", "structure": {"cell": {"a": 5.511, "b": 12.396, "c": 5.506}, "sites": [["Sr", "4i", 0, 0.3558, 0], ["Sr", "4j", 0, 0.1418, 0.5], ["Ni", "2a", 0, 0, 0], ["Ru", "2c", 0.5, 0, 0.5], ["O", "4i", 0, 0.1565, 0], ["O", "4j", 0, 0.3394, 0.5], ["O", "8o", 0.2535, 0, 0.2527]], "relaxed_in": "r²SCAN+U (U = 2.4 eV on Ni)", "starting_structure": "a calculated one, made by putting other elements into a structure from the Materials Project or the Crystallography Open Database and relaxing it with the learned potential PET-OMat"}, "values": {"sites": {"Ru": {"isomer_shift_mm_per_s": 0.05, "quadrupole_coupling_mm_per_s": 0.05, "Vzz_1e21_V_per_m2": 0.66, "asymmetry": 0.14, "Vzz_axis": "along b (towards a neighbouring O)", "contact_hyperfine_field_T": null}}}, "ground_state": {"method": "r²SCAN+U", "program": "dft", "energy_above_hull_meV_per_atom": 0, "magnetic_order": "ferromagnetic", "kind_of_order_is_decided_in_this_method": false}, "notes_on_the_results": {"notes": ["At Ru the calculation gives a contact hyperfine field of −38.6 T, counted as positive along the crystal's net spin moment.", "By Löwdin's projections, Ru's d orbitals hold 6.01 electrons, and dxy + dx²−y² − (dxz + dyz)/2 − dz² is −0.03, with z along the axis of Vzz. These counts move charge from anions to cations, so they compare only between sites with like neighbours, and to about 0.03 electron. A positive imbalance makes Vzz more positive, but uneven p orbitals, which aren't counted, often outweigh it.", "The remaining notes are on the crystal's structure and ground state.", "The magnetic order is undecided, since the lowest states are too close to rank with confidence.", "The electrons with a U may settle in several states, and this is the lowest that a search found in this cell.", "The crystal comes out as a metal with its U, which suits insulators: a U favours moments, and an order of charges or orbitals that would open a gap can be missed.", "The ground state leaves out spin–orbit coupling, which is strong on Ru, and can change or remove the moments, and with them the order and any gap."]}, "run_times": {"this_property": ["r²SCAN single point (14 atoms, 48 k-points, spin-polarised): 29 s on 4 vCPUs (AMD EPYC).", "r²SCAN single point, 2 runs (14 atoms, 504 k-points, spin-polarised): 41 to 57 s each on 16 vCPUs (AMD EPYC).", "r²SCAN single point with electric field gradients, 2 runs (14 atoms, spin-polarised): 44 s (504 k-points) and 81 s (1,024 k-points) on 16 vCPUs (AMD EPYC).", "Together these used 61 vCPU-minutes."]}}